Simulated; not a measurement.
{"material": "amorphous SiO₂/largely crystalline HfO₂ with an oxide layer of 75% Sr and 25% Ta", "family": "dipole layers between amorphous silica and largely crystalline hafnia", "design": {"dopant": "Sr", "codopant": "Ta", "share": 25}, "added_cations_1e14_per_cm2": {"Sr": 5.44, "Ta": 1.81}, "method": "Learned potentials made this structure. NEP89 quenched the two films, and PET-MAD relaxed them, and then, with every mass set to 25 u, melted the middle of the stack at 5000 K, held it at 3200 K for 4.5 ps, cooled it to 1400 K in 9 ps and then to 100 K, and relaxed it. r²SCAN at 500 eV (PAW, Γ point, dipole correction) then relaxed it for up to 12 steps, towards 0.12 eV/Å. Atoms tagged 0 stayed where the potentials put them, and those tagged 2 moved as one body. The undoped stacks' and crystalline oxides' values were calculated beforehand in the DFT code, with the same PAW files. A threshold shift is the vacuum step of a blank, which is the same stack with a layer of HfO₂, less this stack's.", "check_against_measurements": "This method missed its check: for six elements, differences between mean shifts were 0.32 V off, where 0.25 was allowed and predicting no change gives 0.44. That supports a large change's direction, and not its size. The other quantities are unchecked. Measured with Sr alone, in other stacks: the most negative of five caps of unknown dose (Kirsch et al., Applied Physics Letters, 2008), whose shifts were 0.25 to 0.6 V in size (Sivasubramani et al., VLSI Symposium 2007).", "limits": "There is no silicon channel, gate metal or fixed charge, and the layer was put at the interface by hand. The potentials have no explicit long-range electrostatics. PET-MAD's energies favour large dipoles more than r²SCAN's do, so it probably exaggerates differences between layers. The slab's free faces can set its gap. The melt's height is fixed by an assumed volume for each oxide, which the added thickness mostly repeats.", "note": "This is one small glass. Its step scatters from glass to glass by 0.6 to 1.2 V, depending on the layer, so only the mean of many is a prediction. A state's shares are as the DFT code divides it among the atoms, and another division would give other shares.", "zero_of_the_shifts": "The blank only adds HfO₂ to HfO₂, which should shift nothing, yet its vacuum step lies 0.26 ± 0.05 V from that of the stack with no layer, for an unknown cause. So the zero of these shifts is unsure by about that much, and those from the blank were mostly more negative than the measured ones.", "threshold_shift_of_all_cells_V": {"mean": -0.908, "standard_error": 0.078, "cells": 128, "mean_from_the_stack_with_no_layer": -0.643}, "r2SCAN": {"vacuum_step_hafnia_less_silica_eV": -0.483, "slab_gap_eV": 4.217, "highest_filled_state_shares": {"O": 0.94, "Si": 0.04, "Hf": 0.0, "Sr": 0.01, "Ta": 0.0}, "lowest_empty_state_shares": {"O": 0.38, "Si": 0.01, "Hf": 0.07, "Sr": 0.03, "Ta": 0.51}, "threshold_shift_V": -0.934, "largest_force_left_eV_per_angstrom": 0.075, "dopants": {"Sr": {"effective_coordination_number": 5.46, "oxygen_bond_angstrom": 2.546, "share_of_its_oxygens_on_Si": 0.75, "share_of_its_oxygens_on_Hf": 0.36}, "Ta": {"effective_coordination_number": 5.24, "oxygen_bond_angstrom": 1.945, "share_of_its_oxygens_on_Si": 0.3, "share_of_its_oxygens_on_Hf": 0.5}}, "Si_O_Si_bridges": 40, "oxygens_on_one_Si": 16, "O_O_bonds": 0}, "structure_from_the_learned_potentials": {"cell_angstrom": [10.5, 10.5, 29.0], "elements": "O O O O O O Si O O O O O Si Si O O Si O O Si O O Si Si O O O Si O Si Si O O O O O Si O O O Si O O Si Si Si O Si Si Si Si Si O O Si Si O O O O O Si O O Si O O O O O O O Hf O Hf Hf O Hf Hf Hf O Hf O O O O O O O Hf Hf O Hf Hf O O O O Hf O O O Hf O O O O Hf O O O O O Hf O O O Hf Hf Hf O Hf O O O Hf Hf O O O O O O O O O O Hf Hf O O O Hf O Sr Sr O Sr Ta O Sr Ta O O Sr O O Sr O O O O O", "tags": "1101110100001111010000111111010101100110101000101111100111111001100000012111212122221221212121112122112121121112211121111222212211221222212111221111111111111111111", "positions_angstrom": [[8.018, 5.179, 12.493], [0.21, 0.775, 14.578], [5.738, 10.232, 6.291], [3.58, 6.023, 13.83], [2.045, 6.502, 11.828], [4.875, 2.982, 8.553], [6.43, 6.566, 7.519], [9.028, 2.483, 15.559], [1.25, 0.537, 7.404], [0.655, 1.933, 5.284], [3.642, 8.702, 6.729], [6.142, 5.999, 9.041], [6.073, 2.726, 9.691], [5.185, 6.964, 10.026], [10.042, 1.413, 9.132], [2.868, 9.352, 17.778], [0.728, 7.141, 7.92], [2.342, 1.943, 9.38], [9.621, 7.134, 5.374], [8.644, 1.46, 8.259], [10.139, 5.967, 7.678], [3.02, 0.403, 5.611], [3.338, 5.54, 12.237], [8.505, 0.882, 12.297], [7.499, 7.823, 12.266], [8.371, 2.503, 12.001], [8.797, 7.1, 14.32], [3.623, 5.38, 15.375], [0.461, 9.756, 5.178], [6.581, 9.071, 11.802], [0.999, 1.764, 8.441], [4.581, 6.224, 11.355], [2.16, 6.698, 7.268], [0.852, 7.263, 9.551], [0.447, 4.772, 10.57], [4.944, 6.432, 6.805], [1.363, 0.512, 5.788], [7.509, 2.343, 9.063], [7.557, 10.387, 11.43], [7.773, 0.113, 8.032], [3.949, 1.704, 9.085], [8.379, 9.39, 5.862], [6.366, 3.78, 10.859], [7.14, 9.61, 6.919], [4.124, 10.233, 6.669], [3.674, 7.267, 7.44], [2.965, 0.66, 15.838], [10.28, 2.947, 6.269], [0.635, 6.294, 10.884], [8.592, 6.728, 12.774], [0.79, 0.117, 13.166], [7.277, 3.756, 12.239], [8.941, 5.1, 16.332], [0.056, 8.493, 7.325], [9.87, 8.713, 5.872], [3.471, 9.613, 16.238], [10.103, 0.642, 12.088], [9.957, 6.875, 11.882], [3.134, 3.981, 12.108], [0.343, 4.483, 14.315], [8.163, 0.601, 13.883], [9.252, 5.818, 6.322], [8.962, 2.128, 6.807], [5.829, 8.394, 10.484], [9.198, 0.899, 15.129], [9.746, 4.379, 5.678], [3.961, 7.389, 9.035], [6.796, 8.162, 7.583], [7.65, 5.815, 6.727], [4.055, 0.388, 8.162], [0.745, 3.134, 7.584], [4.997, 1.546, 10.381], [5.264, 6.637, 22.291], [0.116, 4.307, 17.967], [5.549, 0.511, 18.134], [8.771, 5.589, 18.332], [5.263, 2.753, 23.765], [6.981, 8.296, 19.648], [3.514, 4.049, 23.395], [1.61, 0.278, 18.639], [1.764, 2.754, 23.767], [7.015, 9.3, 23.392], [0.014, 0.27, 22.006], [7.014, 2.799, 21.81], [7.122, 9.656, 18.102], [5.266, 8.005, 23.762], [5.264, 10.446, 23.817], [1.46, 2.827, 16.329], [3.512, 2.798, 21.81], [1.797, 5.616, 18.343], [3.514, 9.3, 23.392], [8.755, 9.39, 19.969], [7.012, 4.049, 23.394], [0.043, 3.01, 19.695], [5.105, 9.447, 19.549], [3.534, 4.018, 17.879], [3.514, 0.271, 22.003], [7.237, 1.688, 18.193], [8.762, 6.636, 22.292], [0.017, 8.05, 21.806], [1.777, 9.413, 20.076], [8.793, 1.655, 20.179], [0.014, 9.297, 23.393], [1.73, 1.655, 20.202], [3.515, 5.522, 22.005], [0.053, 6.814, 18.119], [5.207, 4.217, 19.858], [1.764, 6.635, 22.29], [3.376, 1.448, 18.305], [1.827, 4.172, 19.824], [3.758, 3.729, 15.087], [8.764, 8.004, 23.763], [8.764, 10.446, 23.821], [7.035, 3.044, 19.691], [7.026, 6.947, 18.068], [2.153, 0.856, 12.721], [0.015, 2.797, 21.812], [8.835, 0.295, 18.477], [10.485, 8.179, 19.688], [3.553, 2.984, 19.724], [0.013, 1.583, 18.263], [5.265, 1.386, 22.292], [3.515, 8.049, 21.808], [1.764, 5.195, 23.818], [5.264, 5.195, 23.819], [5.311, 5.662, 18.366], [1.764, 1.386, 22.294], [8.765, 2.755, 23.767], [8.826, 4.174, 19.808], [2.221, 5.697, 16.191], [8.76, 5.195, 23.82], [7.012, 5.522, 22.005], [1.715, 6.869, 20.099], [7.018, 8.05, 21.807], [1.764, 8.004, 23.761], [7.016, 0.274, 22.004], [1.765, 10.445, 23.82], [3.48, 8.248, 19.667], [0.013, 4.049, 23.396], [2.991, 8.538, 15.193], [5.329, 6.934, 20.113], [8.748, 6.883, 20.073], [8.766, 1.387, 22.295], [0.012, 5.522, 22.006], [4.328, 2.001, 12.872], [3.26, 8.694, 12.812], [8.762, 10.454, 16.323], [6.752, 3.74, 15.733], [3.351, 2.459, 16.494], [3.539, 6.73, 18.325], [7.114, 8.574, 15.662], [10.354, 3.831, 15.925], [0.905, 9.049, 13.265], [5.217, 1.991, 16.611], [0.687, 7.25, 14.841], [5.002, 5.718, 16.208], [5.071, 9.749, 16.514], [0.746, 3.157, 12.153], [6.323, 3.321, 13.431], [6.979, 4.415, 18.106], [5.509, 9.558, 12.88], [0.029, 9.566, 18.186], [5.328, 1.671, 20.037]]}, "structure_after_r2SCAN": {"cell_angstrom": [10.5, 10.5, 29.0], "elements": "O O O O O O Si O O O O O Si Si O O Si O O Si O O Si Si O O O Si O Si Si O O O O O Si O O O Si O O Si Si Si O Si Si Si Si Si O O Si Si O O O O O Si O O Si O O O O O O O Hf O Hf Hf O Hf Hf Hf O Hf O O O O O O O Hf Hf O Hf Hf O O O O Hf O O O Hf O O O O Hf O O O O O Hf O O O Hf Hf Hf O Hf O O O Hf Hf O O O O O O O O O O Hf Hf O O O Hf O Sr Sr O Sr Ta O Sr Ta O O Sr O O Sr O O O O O", "tags": "1101110100001111010000111111010101100110101000101111100111111001100000012111212122221221212121112122112121121112211121111222212211221222212111221111111111111111111", "positions_angstrom": [[8.228, 4.935, 12.355], [0.42, 0.248, 14.373], [5.738, 10.232, 6.291], [3.72, 5.753, 13.702], [2.227, 6.337, 11.702], [4.843, 2.981, 8.571], [6.43, 6.566, 7.519], [9.403, 2.276, 15.209], [1.25, 0.537, 7.404], [0.655, 1.933, 5.284], [3.642, 8.702, 6.729], [6.142, 5.999, 9.041], [6.068, 2.69, 9.663], [5.203, 6.955, 9.999], [10.04, 1.416, 9.129], [2.988, 8.976, 17.556], [0.728, 7.141, 7.92], [2.333, 1.919, 9.393], [9.621, 7.134, 5.374], [8.644, 1.46, 8.259], [10.139, 5.967, 7.678], [3.02, 0.403, 5.611], [3.491, 5.363, 12.109], [8.682, 0.698, 12.115], [7.802, 7.473, 11.632], [8.473, 2.296, 11.77], [8.843, 7.05, 14.024], [3.73, 5.04, 15.207], [0.461, 9.756, 5.178], [6.868, 8.794, 11.698], [0.999, 1.764, 8.441], [4.72, 6.156, 11.322], [2.16, 6.698, 7.268], [0.906, 7.249, 9.533], [0.704, 4.646, 10.303], [4.944, 6.432, 6.805], [1.363, 0.512, 5.788], [7.494, 2.354, 9.001], [7.723, 10.169, 11.293], [7.773, 0.113, 8.032], [3.941, 1.688, 9.1], [8.379, 9.39, 5.862], [6.408, 3.711, 10.841], [7.14, 9.61, 6.919], [4.124, 10.233, 6.669], [3.674, 7.267, 7.44], [3.039, 0.303, 15.675], [10.28, 2.947, 6.269], [0.846, 6.138, 10.755], [8.747, 6.496, 12.532], [1.028, -0.099, 12.872], [7.427, 3.554, 12.132], [9.15, 4.852, 16.074], [0.056, 8.493, 7.325], [9.87, 8.713, 5.872], [3.587, 9.272, 16.034], [10.282, 0.492, 11.889], [10.225, 6.569, 11.863], [3.313, 3.823, 11.85], [0.579, 4.353, 13.976], [8.374, 0.425, 13.694], [9.252, 5.818, 6.322], [8.962, 2.128, 6.807], [5.764, 8.405, 10.51], [9.464, 0.66, 14.908], [9.746, 4.379, 5.678], [3.961, 7.389, 9.035], [6.796, 8.162, 7.583], [7.65, 5.815, 6.727], [4.055, 0.388, 8.162], [0.745, 3.134, 7.584], [5.038, 1.478, 10.348], [5.436, 6.354, 22.042], [0.321, 4.005, 17.714], [5.705, 0.23, 17.887], [8.957, 5.323, 18.092], [5.435, 2.47, 23.516], [7.148, 8.033, 19.405], [3.685, 3.766, 23.146], [1.769, -0.036, 18.402], [1.936, 2.471, 23.518], [7.187, 9.017, 23.143], [0.186, -0.013, 21.757], [7.185, 2.516, 21.561], [7.284, 9.41, 17.868], [5.438, 7.722, 23.514], [5.435, 10.163, 23.568], [1.59, 2.485, 15.973], [3.683, 2.516, 21.561], [1.949, 5.317, 18.148], [3.686, 9.017, 23.143], [8.915, 9.117, 19.736], [7.183, 3.766, 23.146], [0.224, 2.732, 19.448], [5.256, 9.157, 19.285], [3.546, 3.621, 17.622], [3.686, -0.012, 21.754], [7.387, 1.459, 17.905], [8.933, 6.353, 22.044], [0.189, 7.767, 21.557], [1.936, 9.131, 19.85], [8.938, 1.383, 19.923], [0.186, 9.014, 23.145], [1.912, 1.366, 19.948], [3.687, 5.239, 21.756], [0.222, 6.519, 17.917], [5.343, 3.929, 19.548], [1.935, 6.352, 22.041], [3.567, 1.095, 18.082], [1.99, 3.896, 19.64], [3.85, 3.414, 14.856], [8.936, 7.722, 23.514], [8.935, 10.163, 23.573], [7.205, 2.771, 19.444], [7.207, 6.684, 17.832], [2.319, 0.804, 12.526], [0.186, 2.514, 21.564], [8.999, 0.037, 18.251], [10.642, 7.901, 19.452], [3.705, 2.672, 19.484], [0.197, 1.298, 18.033], [5.437, 1.103, 22.043], [3.687, 7.766, 21.559], [1.935, 4.912, 23.569], [5.435, 4.912, 23.57], [5.527, 5.425, 18.122], [1.935, 1.103, 22.045], [8.937, 2.472, 23.518], [9.015, 3.896, 19.552], [2.286, 5.349, 15.963], [8.932, 4.912, 23.572], [7.184, 5.239, 21.756], [1.886, 6.593, 19.867], [7.189, 7.767, 21.558], [1.935, 7.721, 23.512], [7.188, -0.009, 21.755], [1.936, 10.162, 23.571], [3.638, 7.942, 19.424], [0.184, 3.766, 23.147], [3.122, 8.241, 14.935], [5.504, 6.665, 19.872], [8.909, 6.603, 19.832], [8.937, 1.104, 22.046], [0.183, 5.239, 21.758], [4.431, 1.982, 12.837], [3.652, 8.513, 12.627], [8.922, 10.306, 16.122], [7.055, 3.276, 15.639], [3.462, 2.116, 16.284], [3.704, 6.391, 18.108], [7.254, 8.466, 15.331], [10.647, 3.699, 15.616], [1.281, 8.851, 12.737], [5.334, 1.645, 16.288], [0.895, 7.009, 14.305], [5.099, 5.358, 16.041], [5.181, 9.426, 16.307], [0.929, 2.985, 11.881], [6.532, 3.093, 13.351], [7.174, 4.158, 17.88], [6.063, 9.015, 13.058], [0.175, 9.28, 17.952], [5.509, 1.388, 19.786]]}, "run_times": ["melt and quench of 2 cells with the learned potential PET-MAD, 64 runs (163 atoms): 2,571 to 5,003 s each on 4 vCPUs (AMD EPYC, Intel Xeon).", "r²SCAN relaxation, 128 runs (163 atoms): 130 to 856 s each on 16 vCPUs (AMD EPYC, Intel Xeon).", "HSE06 single point, 4 runs (163 atoms): 419 to 709 s each on 16 vCPUs (AMD EPYC, Intel Xeon)."]}